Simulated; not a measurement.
{"material": "amorphous SiO₂/largely crystalline HfO₂ with an oxide layer of 50% Be and 50% Ge", "family": "dipole layers between amorphous silica and largely crystalline hafnia", "design": {"dopant": "Be", "codopant": "Ge", "share": 50}, "added_cations_1e14_per_cm2": {"Be": 3.63, "Ge": 3.63}, "method": "Learned potentials made this structure. NEP89 quenched the two films, and PET-MAD relaxed them, and then, with every mass set to 25 u, melted the middle of the stack at 5000 K, held it at 3200 K for 4.5 ps, cooled it to 1400 K in 9 ps and then to 100 K, and relaxed it. r²SCAN at 500 eV (PAW, Γ point, dipole correction) then relaxed it for up to 12 steps, towards 0.12 eV/Å. Atoms tagged 0 stayed where the potentials put them, and those tagged 2 moved as one body. The undoped stacks' and crystalline oxides' values were calculated beforehand in the DFT code, with the same PAW files. A threshold shift is the vacuum step of a blank, which is the same stack with a layer of HfO₂, less this stack's.", "check_against_measurements": "This method missed its check: for six elements, differences between mean shifts were 0.32 V off, where 0.25 was allowed and predicting no change gives 0.44. That supports a large change's direction, and not its size. The other quantities are unchecked. No measured shift was compared for Be. No measured shift was compared for Ge.", "limits": "There is no silicon channel, gate metal or fixed charge, and the layer was put at the interface by hand. The potentials have no explicit long-range electrostatics. PET-MAD's energies favour large dipoles more than r²SCAN's do, so it probably exaggerates differences between layers. The slab's free faces can set its gap. The melt's height is fixed by an assumed volume for each oxide, which the added thickness mostly repeats.", "note": "This is one small glass. Its step scatters from glass to glass by 0.6 to 1.2 V, depending on the layer, so only the mean of many is a prediction. A state's shares are as the DFT code divides it among the atoms, and another division would give other shares.", "zero_of_the_shifts": "The blank only adds HfO₂ to HfO₂, which should shift nothing, yet its vacuum step lies 0.26 ± 0.05 V from that of the stack with no layer, for an unknown cause. So the zero of these shifts is unsure by about that much, and those from the blank were mostly more negative than the measured ones.", "threshold_shift_of_all_cells_V": {"mean": 0.158, "standard_error": 0.072, "cells": 126, "mean_from_the_stack_with_no_layer": 0.423}, "r2SCAN": {"vacuum_step_hafnia_less_silica_eV": -0.65, "slab_gap_eV": 4.086, "highest_filled_state_shares": {"O": 0.94, "Si": 0.0, "Hf": 0.05, "Ge": 0.01, "Be": 0.0}, "lowest_empty_state_shares": {"O": 0.48, "Si": 0.0, "Hf": 0.36, "Ge": 0.16, "Be": 0.01}, "threshold_shift_V": -0.357, "largest_force_left_eV_per_angstrom": 0.278, "dopants": {"Be": {"effective_coordination_number": 3.17, "oxygen_bond_angstrom": 1.557, "share_of_its_oxygens_on_Si": 0.23, "share_of_its_oxygens_on_Hf": 0.77}, "Ge": {"effective_coordination_number": 4.19, "oxygen_bond_angstrom": 1.788, "share_of_its_oxygens_on_Si": 0.12, "share_of_its_oxygens_on_Hf": 0.76}}, "Si_O_Si_bridges": 46, "oxygens_on_one_Si": 4, "O_O_bonds": 0}, "structure_from_the_learned_potentials": {"cell_angstrom": [10.5, 10.5, 28.0], "elements": "O Si O Si O O O O O O Si O Si O O O O Si O Si O O O Si O O Si O O O O Si Si Si O O Si O Si O O O O O O O Si Si Si O Si O Si Si O Si O O O O Si O Si Si O O O O O O Si O O Hf O O Hf Hf Hf Hf O Hf O O Hf O Hf Hf Hf Hf O Hf O O O Hf O O Hf Hf O O O O O O O O O O O Hf Hf O O O O O Hf O Hf Hf O Hf Hf O O O Hf O O O O O O O Hf O O O O O O O Ge O O O O O Be Ge O O Ge O O O Be O Be Be O Ge", "tags": "01110011101001001010010001100110000011100011000111010000011110111111101121121222211212222111122112211222212212121121222121121112222112111112121111111111111111111111", "positions_angstrom": [[3.092, 1.121, 7.419], [0.29, 8.476, 11.424], [5.292, 5.714, 9.764], [5.765, 8.917, 10.638], [2.183, 6.984, 5.627], [3.866, 6.94, 7.668], [1.624, 2.204, 9.394], [10.367, 7.597, 10.143], [2.876, 0.872, 11.286], [9.058, 6.115, 8.337], [2.789, 9.87, 10.595], [5.565, 9.463, 7.26], [1.804, 0.98, 8.384], [0.484, 5.057, 9.872], [3.583, 2.873, 5.605], [0.832, 9.074, 6.266], [9.261, 1.256, 9.664], [8.568, 6.41, 6.826], [1.972, 10.102, 9.211], [7.041, 9.083, 7.822], [3.903, 4.361, 7.902], [10.394, 0.116, 17.06], [1.005, 6.893, 7.939], [4.42, 4.039, 6.387], [9.868, 6.897, 5.937], [5.878, 7.564, 11.5], [6.628, 1.244, 11.416], [9.535, 0.22, 5.258], [8.294, 2.97, 7.887], [9.532, 1.391, 14.452], [4.212, 9.196, 10.256], [8.001, 0.454, 5.791], [0.483, 0.132, 5.993], [3.167, 1.306, 5.814], [6.786, 10.088, 5.053], [8.024, 4.979, 6.204], [1.793, 5.054, 10.865], [7.118, 5.244, 11.713], [8.43, 4.362, 11.997], [7.524, 7.674, 7.068], [7.779, 2.079, 5.612], [0.487, 0.898, 7.439], [6.831, 8.864, 9.4], [7.665, 3.142, 17.16], [7.997, 10.326, 7.32], [5.934, 3.531, 6.594], [3.774, 6.914, 6.024], [8.229, 2.501, 9.434], [1.818, 2.088, 11.0], [1.864, 8.882, 11.466], [7.532, 3.424, 6.536], [1.619, 5.907, 12.212], [3.947, 5.738, 8.775], [5.308, 9.598, 5.663], [4.627, 8.132, 5.312], [0.841, 7.464, 6.415], [4.285, 0.281, 5.246], [6.774, 1.882, 9.928], [6.193, 10.214, 11.49], [9.875, 9.797, 11.341], [9.632, 0.845, 11.174], [4.343, 5.45, 5.56], [10.473, 6.387, 9.089], [5.718, 5.941, 11.345], [8.64, 3.566, 10.582], [0.357, 5.828, 14.599], [2.251, 3.58, 11.394], [2.834, 5.828, 9.915], [8.224, 1.134, 12.054], [1.712, 0.873, 5.181], [0.262, 6.19, 13.069], [0.394, 1.7, 11.712], [3.704, 3.197, 20.941], [6.425, 8.729, 17.712], [1.666, 0.982, 15.357], [8.905, 8.444, 22.895], [3.565, 10.091, 15.454], [10.202, 3.192, 22.523], [2.29, 8.445, 21.422], [4.954, 3.193, 22.525], [6.425, 10.193, 21.133], [6.401, 1.513, 17.598], [8.445, 3.382, 13.319], [8.954, 6.692, 20.937], [9.12, 10.338, 18.792], [8.904, 1.446, 22.895], [10.202, 6.692, 22.523], [10.203, 10.192, 22.524], [7.539, 1.443, 21.42], [0.902, 8.465, 16.944], [2.473, 10.231, 17.359], [1.299, 1.613, 17.515], [4.83, 1.512, 16.14], [8.954, 10.192, 20.938], [3.656, 8.446, 22.898], [6.717, 5.162, 17.157], [5.059, 9.134, 16.314], [3.655, 4.95, 22.899], [2.289, 4.946, 21.424], [3.538, 6.641, 18.734], [7.704, 4.968, 19.105], [0.846, 4.943, 22.945], [3.655, 1.446, 22.898], [8.905, 4.945, 22.896], [1.177, 6.695, 21.134], [10.277, 2.903, 16.827], [8.955, 3.193, 20.937], [6.098, 8.442, 22.943], [3.444, 5.848, 14.937], [6.427, 3.192, 21.134], [2.419, 7.055, 17.122], [4.953, 10.192, 22.524], [8.801, 3.22, 15.479], [10.427, 1.6, 19.057], [6.098, 1.443, 22.946], [7.682, 10.335, 17.273], [1.176, 3.193, 21.136], [1.176, 10.195, 21.135], [7.54, 4.943, 21.42], [7.794, 1.53, 19.255], [2.289, 1.444, 21.424], [9.147, 6.744, 18.737], [2.412, 8.378, 19.362], [7.539, 8.444, 21.42], [3.685, 9.907, 18.931], [4.98, 5.787, 17.729], [5.474, 0.139, 18.613], [3.704, 10.194, 20.94], [4.953, 6.692, 22.523], [6.425, 6.693, 21.133], [3.705, 6.696, 20.939], [8.67, 5.102, 15.9], [4.472, 0.335, 13.854], [0.847, 8.443, 22.947], [4.719, 5.344, 12.49], [6.135, 4.918, 15.208], [9.224, 3.354, 18.806], [10.464, 9.012, 15.172], [10.199, 6.877, 16.948], [0.847, 1.442, 22.947], [2.533, 8.485, 15.147], [6.098, 4.942, 22.945], [7.802, 8.6, 19.328], [2.726, 1.578, 19.235], [4.689, 4.979, 14.224], [2.809, 4.757, 19.273], [2.857, 3.005, 17.155], [9.632, 5.358, 12.269], [7.098, 1.792, 14.74], [5.848, 2.195, 12.429], [9.921, 5.975, 15.764], [0.062, 0.217, 15.216], [4.24, 3.199, 14.495], [5.274, 3.05, 18.426], [3.606, 3.198, 18.912], [10.22, 5.02, 18.947], [10.406, 7.746, 12.789], [10.26, 8.602, 18.69], [8.243, 1.761, 13.531], [7.487, 7.015, 17.359], [2.893, 7.043, 15.607], [3.857, 2.733, 16.013], [4.888, 8.214, 18.918], [5.394, 1.776, 14.154]]}, "structure_after_r2SCAN": {"cell_angstrom": [10.5, 10.5, 28.0], "elements": "O Si O Si O O O O O O Si O Si O O O O Si O Si O O O Si O O Si O O O O Si Si Si O O Si O Si O O O O O O O Si Si Si O Si O Si Si O Si O O O O Si O Si Si O O O O O O Si O O Hf O O Hf Hf Hf Hf O Hf O O Hf O Hf Hf Hf Hf O Hf O O O Hf O O Hf Hf O O O O O O O O O O O Hf Hf O O O O O Hf O Hf Hf O Hf Hf O O O Hf O O O O O O O Hf O O O O O O O Ge O O O O O Be Ge O O Ge O O O Be O Be Be O Ge", "tags": "01110011101001001010010001100110000011100011000111010000011110111111101121121222211212222111122112211222212212121121222121121112222112111112121111111111111111111111", "positions_angstrom": [[3.092, 1.121, 7.419], [0.261, 8.536, 11.464], [5.32, 5.852, 9.666], [5.758, 9.075, 10.626], [2.183, 6.984, 5.627], [3.866, 6.94, 7.668], [1.572, 2.201, 9.388], [10.348, 7.647, 10.169], [2.824, 0.886, 11.244], [9.058, 6.115, 8.337], [2.761, 9.893, 10.571], [5.565, 9.463, 7.26], [1.804, 0.98, 8.384], [0.513, 5.089, 9.843], [3.583, 2.873, 5.605], [0.832, 9.074, 6.266], [9.26, 1.276, 9.733], [8.568, 6.41, 6.826], [1.942, 10.09, 9.186], [7.041, 9.083, 7.822], [3.903, 4.361, 7.902], [10.44, 0.693, 16.865], [1.005, 6.893, 7.939], [4.42, 4.039, 6.387], [9.868, 6.897, 5.937], [5.844, 7.729, 11.482], [6.612, 1.384, 11.396], [9.535, 0.22, 5.258], [8.294, 2.97, 7.887], [9.409, 1.972, 14.465], [4.211, 9.305, 10.21], [8.001, 0.454, 5.791], [0.483, 0.132, 5.993], [3.167, 1.306, 5.814], [6.786, 10.088, 5.053], [8.024, 4.979, 6.204], [1.805, 5.047, 10.849], [7.116, 5.487, 11.531], [8.342, 4.537, 11.837], [7.524, 7.674, 7.068], [7.779, 2.079, 5.612], [0.487, 0.898, 7.439], [6.842, 8.963, 9.409], [7.842, 3.641, 16.807], [7.997, 10.326, 7.32], [5.934, 3.531, 6.594], [3.774, 6.914, 6.024], [8.227, 2.496, 9.417], [1.776, 2.098, 10.994], [1.842, 8.908, 11.454], [7.532, 3.424, 6.536], [1.605, 5.852, 12.23], [3.947, 5.738, 8.775], [5.308, 9.598, 5.663], [4.627, 8.132, 5.312], [0.841, 7.464, 6.415], [4.285, 0.281, 5.246], [6.773, 1.877, 9.857], [6.168, 10.358, 11.507], [9.819, 9.85, 11.474], [9.575, 0.908, 11.272], [4.343, 5.45, 5.56], [10.464, 6.429, 9.101], [5.692, 6.131, 11.238], [8.563, 3.635, 10.509], [0.008, 5.652, 14.479], [2.257, 3.577, 11.365], [2.867, 5.828, 9.94], [8.178, 1.325, 12.124], [1.712, 0.873, 5.181], [0.205, 6.16, 12.962], [0.366, 1.755, 11.764], [3.744, 3.834, 20.665], [6.439, 9.29, 17.427], [1.647, 1.616, 15.138], [8.945, 9.081, 22.619], [3.543, 10.562, 15.247], [10.242, 3.83, 22.248], [2.33, 9.082, 21.147], [4.994, 3.83, 22.249], [6.465, 10.83, 20.857], [6.499, 2.049, 17.063], [8.268, 3.727, 13.243], [8.994, 7.329, 20.662], [9.115, 10.93, 18.532], [8.945, 2.083, 22.619], [10.242, 7.329, 22.247], [10.243, 10.829, 22.248], [7.579, 2.08, 21.144], [0.903, 9.043, 16.69], [2.501, 10.811, 17.116], [1.363, 2.204, 17.319], [4.655, 1.965, 15.906], [8.994, 10.829, 20.662], [3.696, 9.083, 22.623], [6.644, 5.621, 16.992], [5.087, 9.615, 15.979], [3.695, 5.587, 22.623], [2.329, 5.583, 21.148], [3.558, 7.294, 18.497], [7.694, 5.492, 18.878], [0.886, 5.58, 22.67], [3.695, 2.083, 22.622], [8.945, 5.582, 22.62], [1.217, 7.332, 20.858], [10.458, 3.588, 16.651], [8.996, 3.83, 20.661], [6.138, 9.079, 22.667], [3.309, 6.396, 14.621], [6.467, 3.83, 20.859], [2.363, 7.582, 16.917], [4.993, 10.829, 22.248], [9.15, 4.005, 15.232], [10.487, 2.201, 18.835], [6.138, 2.08, 22.67], [7.744, 10.874, 16.945], [1.216, 3.83, 20.86], [1.216, 10.832, 20.859], [7.58, 5.58, 21.144], [7.828, 2.124, 18.928], [2.329, 2.082, 21.148], [9.13, 7.342, 18.444], [2.46, 9.044, 19.091], [7.579, 9.081, 21.144], [3.768, 10.57, 18.675], [4.966, 6.481, 17.451], [5.537, 0.773, 18.206], [3.744, 10.831, 20.664], [4.993, 7.329, 22.248], [6.466, 7.33, 20.857], [3.745, 7.333, 20.663], [8.464, 5.778, 15.792], [4.268, 0.799, 13.573], [0.887, 9.08, 22.671], [4.666, 5.53, 12.323], [5.985, 5.344, 15.056], [9.245, 3.924, 18.547], [10.449, 9.638, 14.88], [10.154, 7.522, 16.565], [0.887, 2.08, 22.672], [2.446, 8.982, 14.96], [6.138, 5.579, 22.67], [7.812, 9.258, 19.055], [2.84, 2.215, 18.958], [4.562, 5.413, 14.079], [2.877, 5.386, 19.005], [2.856, 3.652, 16.911], [9.611, 5.467, 12.023], [6.844, 2.053, 14.656], [5.821, 2.482, 12.236], [9.729, 6.55, 15.542], [0.067, 0.824, 15.044], [4.091, 3.646, 14.256], [5.37, 3.749, 17.958], [3.709, 3.854, 18.588], [10.192, 5.649, 18.631], [10.459, 7.749, 12.84], [10.265, 9.15, 18.432], [8.076, 2.148, 13.618], [7.428, 7.549, 17.213], [2.872, 7.563, 15.432], [3.747, 3.207, 15.76], [4.924, 8.872, 18.675], [5.221, 2.198, 13.937]]}, "run_times": ["melt and quench of 2 cells with the learned potential PET-MAD, 64 runs (164 atoms): 3,076 to 6,267 s each on 4 vCPUs (AMD EPYC).", "r²SCAN relaxation, 128 runs (164 atoms): 103 to 547 s each on 16 vCPUs (AMD EPYC, Intel Xeon).", "HSE06 single point, 4 runs (164 atoms): 415 to 1,285 s each on 16 vCPUs (AMD EPYC, Intel Xeon)."]}